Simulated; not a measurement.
{"formula": "Pr2Mo4O15", "space_group": "P-1", "property": "electric field gradients and quadrupole couplings", "method": {"name": "r²SCAN", "program": "our DFT code", "known_error": "In our tests on 74 crystals, 83 quadrupole couplings of various elements lay typically 10% from the measured ones, and within 25% four times in five, though small ones can be far off."}, "notes": ["The gradients are for atoms at rest. Vzz is the tensor's principal value of largest size. A coupling is the size of eQVzz/h, for the isotope's tabulated quadrupole moment Q (Stone, IAEA, INDC(NDS)-0833, 2021). A site's number counts its element's sites in the structure's order.", "Any hyperfine field from the 4f moments of Pr is left out.", "The remaining notes are on the crystal's structure and ground state.", "Pr is calculated as trivalent, with its 4f electrons held in the core, so their moment and levels are left out. Its PAW file is pslibrary's, regenerated with an added f projector that was set by agreement with VASP.", "Pr's filled 4f level can really lie above the anions' bands, and narrow the gap greatly.", "The gap in r²SCAN is usually too narrow, unless a real 4f level lies inside it."], "caution": "Some of these results are doubtful; see the notes after them.", "structure": {"cell": {"a": 7.326, "b": 7.558, "c": 11.973, "alpha": 88.6, "beta": 82.35, "gamma": 85.54}, "sites": [["Pr", "2i", 0.1794, 0.0964, 0.2232], ["Pr", "2i", 0.2716, 0.6011, 0.7787], ["Mo", "2i", 0.0687, 0.7556, 0.4772], ["Mo", "2i", 0.218, 0.5803, 0.1268], ["Mo", "2i", 0.2704, 0.0832, 0.8726], ["Mo", "2i", 0.4092, 0.3302, 0.4644], ["O", "2i", 0.0679, 0.4101, 0.1811], ["O", "2i", 0.0885, 0.7446, 0.6227], ["O", "2i", 0.1299, 0.9544, 0.4077], ["O", "2i", 0.1477, 0.9153, 0.8157], ["O", "2i", 0.154, 0.7863, 0.191], ["O", "2i", 0.1696, 0.2767, 0.5438], ["O", "2i", 0.2018, 0.5762, 0.4142], ["O", "2i", 0.2007, 0.1062, 0.0173], ["O", "2i", 0.2099, 0.6102, 0.9823], ["O", "2i", 0.2362, 0.2912, 0.8063], ["O", "2i", 0.391, 0.2486, 0.3288], ["O", "2i", 0.4138, 0.5097, 0.5945], ["O", "2i", 0.4429, 0.5038, 0.1478], ["O", "2i", 0.4552, 0.8285, 0.4793], ["O", "2i", 0.4959, -0.0065, 0.1502]], "relaxed_in": "r²SCAN", "starting_structure": "a calculated one from the Materials Project"}, "values": {"sites": {"Pr1": {"Vzz_1e21_V_per_m2": null}, "Pr2": {"Vzz_1e21_V_per_m2": null}, "Mo1": {"Vzz_1e21_V_per_m2": -7.31, "asymmetry": 0.49, "isotope": "95Mo", "quadrupole_coupling_size_MHz": 3.89, "highest_NQR_line_MHz": 1.12}, "Mo2": {"Vzz_1e21_V_per_m2": -3.21, "asymmetry": 0.39, "isotope": "95Mo", "quadrupole_coupling_size_MHz": 1.71, "highest_NQR_line_MHz": 0.498}, "Mo3": {"Vzz_1e21_V_per_m2": 3.62, "asymmetry": 0.58, "isotope": "95Mo", "quadrupole_coupling_size_MHz": 1.93, "highest_NQR_line_MHz": 0.547}, "Mo4": {"Vzz_1e21_V_per_m2": 8.21, "asymmetry": 0.49, "isotope": "95Mo", "quadrupole_coupling_size_MHz": 4.37, "highest_NQR_line_MHz": 1.26}, "O1": {"Vzz_1e21_V_per_m2": 3.13, "asymmetry": 0.72, "Vzz_axis": "towards a neighbouring Mo", "isotope": "17O", "quadrupole_coupling_size_MHz": 1.94, "highest_NQR_line_MHz": 0.537}, "O2": {"Vzz_1e21_V_per_m2": -3.03, "asymmetry": 0.72, "Vzz_axis": "at 85° to its shortest bond (to Mo)", "isotope": "17O", "quadrupole_coupling_size_MHz": 1.88, "highest_NQR_line_MHz": 0.52}, "O3": {"Vzz_1e21_V_per_m2": 3.0, "asymmetry": 0.42, "Vzz_axis": "at 16° to its shortest bond (to Mo)", "isotope": "17O", "quadrupole_coupling_size_MHz": 1.86, "highest_NQR_line_MHz": 0.539}, "O4": {"Vzz_1e21_V_per_m2": 3.07, "asymmetry": 0.61, "Vzz_axis": "towards a neighbouring Mo", "isotope": "17O", "quadrupole_coupling_size_MHz": 1.9, "highest_NQR_line_MHz": 0.536}, "O5": {"Vzz_1e21_V_per_m2": 2.6, "asymmetry": 0.49, "Vzz_axis": "towards a neighbouring Mo", "isotope": "17O", "quadrupole_coupling_size_MHz": 1.61, "highest_NQR_line_MHz": 0.462}, "O6": {"Vzz_1e21_V_per_m2": 5.61, "asymmetry": 0.34, "Vzz_axis": "at 17° to its shortest bond (to Mo)", "isotope": "17O", "quadrupole_coupling_size_MHz": 3.47, "highest_NQR_line_MHz": 1.02}, "O7": {"Vzz_1e21_V_per_m2": -2.46, "asymmetry": 0.7, "Vzz_axis": "at 75° to its shortest bond (to Mo)", "isotope": "17O", "quadrupole_coupling_size_MHz": 1.52, "highest_NQR_line_MHz": 0.424}, "O8": {"Vzz_1e21_V_per_m2": 2.26, "asymmetry": 0.77, "Vzz_axis": "towards a neighbouring Mo", "isotope": "17O", "quadrupole_coupling_size_MHz": 1.4, "highest_NQR_line_MHz": 0.384}, "O9": {"Vzz_1e21_V_per_m2": 2.27, "asymmetry": 0.87, "Vzz_axis": "towards a neighbouring Mo", "isotope": "17O", "quadrupole_coupling_size_MHz": 1.41, "highest_NQR_line_MHz": 0.379}, "O10": {"Vzz_1e21_V_per_m2": 2.66, "asymmetry": 0.39, "Vzz_axis": "towards a neighbouring Mo", "isotope": "17O", "quadrupole_coupling_size_MHz": 1.65, "highest_NQR_line_MHz": 0.48}, "O11": {"Vzz_1e21_V_per_m2": 4.91, "asymmetry": 0.74, "Vzz_axis": "at 82° to its shortest bond (to Mo)", "isotope": "17O", "quadrupole_coupling_size_MHz": 3.04, "highest_NQR_line_MHz": 0.839}, "O12": {"Vzz_1e21_V_per_m2": -4.3, "asymmetry": 0.41, "Vzz_axis": "at 82° to its shortest bond (to Mo)", "isotope": "17O", "quadrupole_coupling_size_MHz": 2.66, "highest_NQR_line_MHz": 0.775}, "O13": {"Vzz_1e21_V_per_m2": 2.36, "asymmetry": 0.72, "Vzz_axis": "at 15° to its shortest bond (to Mo)", "isotope": "17O", "quadrupole_coupling_size_MHz": 1.46, "highest_NQR_line_MHz": 0.405}, "O14": {"Vzz_1e21_V_per_m2": 2.62, "asymmetry": 0.34, "Vzz_axis": "at 89° to its shortest bond (to Mo)", "isotope": "17O", "quadrupole_coupling_size_MHz": 1.62, "highest_NQR_line_MHz": 0.476}, "O15": {"Vzz_1e21_V_per_m2": 2.31, "asymmetry": 0.69, "Vzz_axis": "at 14° to its shortest bond (to Mo)", "isotope": "17O", "quadrupole_coupling_size_MHz": 1.43, "highest_NQR_line_MHz": 0.398}}}, "ground_state": {"method": "r²SCAN", "program": "our DFT code", "energy_above_hull_meV_per_atom": 10, "magnetic_order_without_4f_moments": "none"}, "notes_on_the_results": {"notes": ["In 10²¹ V/m², Vzz comes out as +4.48 (asymmetry 0.56) at Pr1 and +15.0 (asymmetry 0.35) at Pr2. That isn't given as a value, since the 4f electrons are frozen as a round shell, which leaves out their own gradient.", "By Löwdin's projections, O11's p orbital along the axis of Vzz holds 1.54 electrons, and the two across it 1.64 each on average; O12's p orbital along the axis of Vzz holds 1.72 electrons, and the two across it 1.60 each on average; O6's p orbital along the axis of Vzz holds 1.52 electrons, and the two across it 1.68 each on average. These counts move charge from anions to cations, so they compare only between sites with like neighbours, and to about 0.03 electron. In our tests an imbalance of under 0.2 electron followed the gradient poorly.", "Where the asymmetry is near 1, Vzz's sign and axis say little."]}, "run_times": {"this_property": ["Our DFT code, r²SCAN single point with electric field gradients (42 atoms, 60 k-points): 40 s on 16 vCPUs (AMD EPYC).", "Our DFT code, r²SCAN single point (42 atoms, 60 k-points): 59 s on 16 vCPUs (AMD EPYC).", "Together these used 26 vCPU-minutes."]}}